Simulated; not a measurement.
{"material": "Pm-3m FeRh(110) on Fddd Sc₂Te₃(001)", "family": "metals on semiconductors and insulators", "design": {"substrate": "Sc2Te3", "film": "FeRh", "fit": 1}, "method": "One abrupt interface between two stoichiometric slabs in vacuum, at 0 K, with the film strained to the substrate. Indices are on the axes of each space group's standard setting. Each crystal was relaxed beforehand in r²SCAN+rVV10 in VASP. The learned potential PET-MAD ranked its faces and endings, and with D3 chose the arrangement, and but for magnetic metals and some other magnets set the film's thinning and inner displacements and each slab's far face, which DFT holds as they are. r²SCAN+rVV10 in our DFT code (PAW, 480 eV, dipole correction) relaxed up to 6 Å on each side of the interface, and the same atoms of each slab alone, for up to three pairs of endings. The values are those of the pair with the highest work of separation less the cost of its two cuts, which is the potential's less what the bare slabs gain in DFT. Band edges are those of the unstrained bulk crystals in HSE06, plus any spin–orbit shift from r²SCAN in VASP, lined up by the atoms' potentials in each slab's middle, and followed to the interface along any field there.", "check_against_measurements": {"summary": "The barriers were compared with published measurements on 249 pairs, whatever face was measured and with a pair's two barriers related by its measured gap, and were 0.45 eV off for electrons and 0.53 for holes (root mean square), with the largest misses on wide gaps. Their differences between two substrates under one metal beat predicting none, though for electrons only narrowly without the gaps of over 5 eV, but those between two metals on one substrate didn't: they were 0.44 eV off against 0.38, though 70% of those measured at 0.2 eV or more had the right sign. The works were compared with those of 62 pairs, mostly from liquid drops on ceramics or glass and then raised by 28% (the median by which the solid metals' calculated surface energies exceed their liquids' measured surface tensions), and were 0.76 J/m² too high on average, most of all on nitrides, SiC and diamond, and their differences were worse than predicting none (1.04 against 0.54 J/m²). The dipole is unchecked. Where two metals' barriers were calculated to differ by 0.65 eV or more, the measured difference was typically a third of that, so a ranking of metals is the calculation's, and may not hold in real contacts. The 25 electron barriers that were calculated at 0.6 eV or less, with 1.5 eV or more for holes, were 0.5 eV too low on average. About a fifth of the library was added after this comparison: most of its magnets, ordered alloys and semimetals, every crystal of over 24 atoms, and those with Pr, Nd or a noble gas. Eleven electron barriers with those metals, seven of them Cr's, were then 0.77 eV off, or 0.43 without Cr on BN, which was 2.2 eV too low. Three more were stopped unfinished.", "properties": {"electron barrier": {"bar": "missed, with an error in a change of substrate of 0.63 eV, against a bar of 0.40 and 1.31 for predicting no change", "least_change_taken_as_resolved": "0.65 eV"}, "hole barrier": {"bar": "missed, with an error in a change of substrate of 0.80 eV, against a bar of 0.40 and 1.71 for predicting no change", "least_change_taken_as_resolved": "0.8 eV"}}, "failed": {"a barrier's change between two metals on one substrate": "an error of 0.44 eV, against a bar of 0.40 and 0.38 for predicting no change", "work of separation": "an error in a change of 1.04 J/m², against a bar of 0.45 and 0.54 for predicting no change"}}, "known_limit": "Against measurements of liquid metals on crystals with a gap, this method's works of separation did worse than predicting no change. They are those of ideal, clean faces, and can be many times the measured ones, above all on diamond, SiC and nitrides.", "warnings": ["r²SCAN often makes a magnetic metal's moments too large, as it may FeRh's.", "Nothing tests how far the two crystals would react in time, or whether this interface could be grown. Other faces, endings or oxygen contents can give very different values."], "caution": "Some of these results are doubtful; see the notes after them.", "substrate": {"formula": "Sc2Te3", "space_group": "Fddd", "lattice_lengths_A": [8.261, 11.688, 24.725], "face": "(001)", "cells_in_the_ending": 1, "outer_planes_before_relaxing": "ScTe₂, Sc₂Te₂ at 2.1 Å", "on_the_relaxed_bare_face": "each element's outermost atom lies at a depth of 0.0 Å for Te and 0.5 Å for Sc", "hse06_gap_eV": 0.33, "r2scan_rvv10_gap_without_spin_orbit_coupling_eV": 0.25, "spin_orbit_coupling_included": true, "bare_ionisation_energy_eV": 4.74, "bare_electron_affinity_eV": 4.41}, "film": {"formula": "FeRh", "space_group": "Pm-3m", "lattice_lengths_A": [2.984, 2.984, 2.984], "face": "(110)", "cells_in_the_ending": 1, "outer_planes_before_relaxing": "FeRh, FeRh at 2.1 Å", "on_the_relaxed_bare_face": "each element's outermost atom lies at a depth of 0.0 Å for Fe and 0.2 Å for Rh", "note": "The lattice lengths are the unstrained crystal's, and the bare levels the strained film's.", "bare_work_function_eV": 4.98}, "fit": "4 cells of FeRh(110) on 1 of Sc₂Te₃(001), with [1-1-2] along [110], in 48.3 Å² and 88 atoms; the film is strained by −2.1% and −2.1% in the plane and +2.3% along its normal", "values": {"electron_barrier_eV": 0.17, "hole_barrier_eV": 0.16, "work_of_separation_J_per_m2": 1.45, "shortest_distance_across_A": 2.62, "interface_dipole_eV": 0.4}, "standard_errors": {"electron_barrier_eV": 0.2, "hole_barrier_eV": 0.2, "interface_dipole_eV": 0.2}, "definitions": {"electron_barrier_eV": "The substrate's conduction edge less the Fermi level.", "hole_barrier_eV": "The Fermi level less the substrate's valence edge.", "work_of_separation_J_per_m2": "The energy to part the interface into two relaxed slabs, with the film still strained.", "shortest_distance_across_A": "The shortest distance between an atom of the substrate and one of the film.", "interface_dipole_eV": "How far joining raises the film's levels against the substrate's, from where a common vacuum level puts them.", "standard_errors": "Rough allowances for tied endings, a field in a slab, charge in r²SCAN's bands or a semimetal's gap on the k-mesh. They aren't statistical, and leave out the method's own error."}, "search": ["the learned potential PET-MAD, with D3's dispersion, relaxed 32 placings, and has a work of separation of 1.45 J/m² for this one", "Sc₂Te₃ ends, before relaxing and in one cell of its face, in ScTe₂, Sc₂Te₂ at 2.1 Å", "FeRh ends, before relaxing and in one cell of its face, in FeRh, FeRh at 2.1 Å", "the potential has no spin, and was given V in place of Fe", "in the search, magnetic FeRh kept its bulk's structure throughout"], "other_endings": [], "bonding": "shortest distance across 2.62 Å (Rh–Sc, the film's atom first); contacts within 1.17 times their covalent radii and 0.7 Å of both atoms' shortest: Rh–Sc 2.1 per nm² at 2.62 Å, Rh–Te 4.1 per nm² at 2.66–2.67 Å, Fe–Te 8.3 per nm² at 2.88–2.96 Å, Fe–Sc 4.1 per nm² at 3.01–3.02 Å", "magnetism": ["bulk FeRh is ferromagnetic, with 3.4 µB on Fe and 1.1 µB on Rh and 4.4 µB for each formula unit, which came lowest from 4 collinear starts in VASP's r²SCAN before it was relaxed, by 55 meV for each magnetic atom; longer and non-collinear orders weren't tried, and the real crystal's may differ", "in our DFT code's spheres, which differ from VASP's, its magnetic atoms nearest the interface have 3.4 µB on Fe, against 3.4 µB on Fe at the bare face; inside the slab they have 3.4 µB on Fe", "with spins started as in the bulk, the joined cell has 104.2 µB, and its parts 104.7"], "moments_of_the_structures_atoms_bohr_magnetons": [-0.0, -0.0, 0.0, 0.0, -0.0, -0.0, 0.0, 0.0, -0.0, -0.0, -0.0, -0.0, 0.0, 0.0, -0.0, -0.0, 0.0, -0.0, 0.0, -0.0, -0.0, -0.0, 0.0, -0.0, 0.0, 0.0, -0.0, 0.0, -0.0, 0.0, 0.0, 0.0, -0.01, 0.02, 0.0, 0.0, 0.03, -0.12, 0.03, 0.03, 3.43, 1.0, 3.42, 1.09, 3.41, 1.09, 3.41, 1.11, 3.4, 1.09, 3.35, 0.88, 3.43, 1.0, 3.42, 1.08, 3.41, 1.1, 3.4, 1.1, 3.4, 1.06, 3.43, 0.81, 3.43, 1.0, 3.42, 1.09, 3.41, 1.09, 3.4, 1.11, 3.4, 1.09, 3.43, 0.88, 3.43, 1.0, 3.42, 1.08, 3.41, 1.1, 3.41, 1.1, 3.4, 1.05, 3.35, 1.02], "structure": {"cell_A": [[7.156, 0.0, 0.0], [2.388, 6.746, 0.0], [0.0, 0.0, 50.4]], "symbols": "Te Te Sc Sc Te Te Sc Sc Te Te Te Te Sc Sc Te Te Sc Sc Te Te Te Te Sc Sc Te Te Sc Sc Te Te Te Te Sc Sc Te Te Sc Sc Te Te Fe Rh Fe Rh Fe Rh Fe Rh Fe Rh Fe Rh Fe Rh Fe Rh Fe Rh Fe Rh Fe Rh Fe Rh Fe Rh Fe Rh Fe Rh Fe Rh Fe Rh Fe Rh Fe Rh Fe Rh Fe Rh Fe Rh Fe Rh Fe Rh", "substrate_atoms": 40, "positions_from_the_learned_potential_A": [[7.02, 4.97, 7.28], [2.53, 1.78, 7.28], [4.77, 3.38, 7.83], [3.58, 0.0, 9.33], [6.02, 1.58, 9.53], [3.52, 5.17, 9.53], [8.35, 3.37, 9.33], [4.77, 3.38, 11.52], [2.4, 1.71, 11.45], [7.15, 5.04, 11.45], [3.58, 5.06, 13.53], [5.96, 1.69, 13.53], [1.19, 3.37, 13.56], [4.77, 3.37, 15.58], [7.14, 5.08, 15.59], [2.4, 1.66, 15.59], [2.39, 6.75, 15.6], [1.19, 3.37, 17.61], [5.96, 1.69, 17.64], [3.58, 5.06, 17.64], [2.39, 1.69, 19.71], [7.16, 5.06, 19.71], [0.0, -0.0, 19.74], [8.35, 3.37, 21.76], [3.6, 5.03, 21.77], [5.95, 1.71, 21.77], [5.97, 6.75, 21.78], [0.0, -0.0, 23.8], [7.16, 5.06, 23.82], [2.39, 1.69, 23.82], [5.96, 1.7, 25.86], [3.58, 5.04, 25.86], [5.97, 6.75, 25.88], [2.39, 6.73, 27.84], [2.34, 1.76, 27.87], [7.17, 5.04, 27.99], [4.79, 3.37, 27.84], [3.51, 0.1, 29.88], [3.53, 5.03, 29.99], [6.0, 1.72, 29.98], [6.23, 3.83, 43.12], [3.85, 4.67, 43.12], [5.04, 5.52, 40.96], [5.04, 2.99, 40.96], [6.23, 3.83, 38.8], [3.85, 4.67, 38.8], [5.04, 5.52, 36.64], [5.04, 2.99, 36.64], [6.23, 3.83, 34.48], [3.85, 4.67, 34.48], [5.04, 5.52, 32.32], [5.04, 2.99, 32.32], [3.85, 2.14, 43.12], [1.46, 2.99, 43.12], [2.66, 3.83, 40.96], [2.66, 1.3, 40.96], [3.85, 2.14, 38.8], [1.46, 2.99, 38.8], [2.66, 3.83, 36.64], [2.66, 1.3, 36.64], [3.85, 2.14, 34.48], [1.46, 2.99, 34.48], [2.66, 3.83, 32.32], [2.66, 1.3, 32.32], [1.46, 0.46, 43.12], [6.23, 1.3, 43.12], [7.43, 2.14, 40.96], [2.66, 6.36, 40.96], [1.46, 0.46, 38.8], [6.23, 1.3, 38.8], [7.43, 2.14, 36.64], [2.66, 6.36, 36.64], [1.46, 0.46, 34.48], [6.23, 1.3, 34.48], [7.43, 2.14, 32.32], [2.66, 6.36, 32.32], [8.62, 5.52, 43.12], [6.24, 6.36, 43.12], [5.04, 0.46, 40.96], [7.43, 4.67, 40.96], [8.62, 5.52, 38.8], [6.24, 6.36, 38.8], [5.04, 0.46, 36.64], [7.43, 4.67, 36.64], [8.62, 5.52, 34.48], [6.24, 6.36, 34.48], [5.04, 0.46, 32.32], [7.43, 4.67, 32.32]], "relaxed_positions_A": [[7.02, 4.97, 7.28], [2.53, 1.78, 7.28], [4.77, 3.38, 7.83], [3.58, 0.0, 9.33], [6.02, 1.58, 9.53], [3.52, 5.17, 9.53], [8.35, 3.37, 9.33], [4.77, 3.38, 11.52], [2.4, 1.71, 11.45], [7.15, 5.04, 11.45], [3.58, 5.06, 13.53], [5.96, 1.69, 13.53], [1.19, 3.37, 13.56], [4.77, 3.37, 15.58], [7.14, 5.08, 15.59], [2.4, 1.66, 15.59], [2.39, 6.75, 15.6], [1.19, 3.37, 17.61], [5.96, 1.69, 17.64], [3.58, 5.06, 17.64], [2.39, 1.69, 19.71], [7.16, 5.06, 19.71], [0.0, 0.0, 19.74], [8.35, 3.37, 21.76], [3.6, 5.03, 21.77], [5.95, 1.71, 21.77], [5.97, 6.75, 21.78], [0.0, 0.0, 23.8], [7.16, 5.06, 23.82], [2.39, 1.69, 23.82], [5.97, 1.68, 25.88], [3.59, 5.05, 25.87], [5.97, 6.74, 25.91], [2.38, 6.72, 27.88], [2.35, 1.75, 27.9], [7.16, 5.04, 27.99], [4.79, 3.37, 27.89], [3.51, 0.1, 29.93], [3.56, 5.0, 29.97], [6.03, 1.69, 29.96], [6.67, 3.21, 43.09], [4.29, 4.06, 43.09], [5.48, 4.9, 40.93], [5.48, 2.37, 40.93], [6.67, 3.21, 38.77], [4.29, 4.06, 38.77], [5.48, 4.91, 36.61], [5.48, 2.38, 36.63], [6.68, 3.23, 34.46], [4.29, 4.06, 34.47], [5.47, 4.93, 32.22], [5.44, 2.42, 32.46], [4.29, 1.53, 43.09], [1.9, 2.37, 43.09], [3.1, 3.21, 40.93], [3.1, 0.68, 40.93], [4.29, 1.53, 38.77], [1.9, 2.37, 38.77], [3.09, 3.22, 36.61], [3.09, 0.69, 36.63], [4.29, 1.54, 34.5], [1.9, 2.37, 34.45], [3.04, 3.23, 32.18], [3.07, 0.72, 32.44], [1.9, -0.16, 43.09], [6.67, 0.68, 43.09], [7.87, 1.53, 40.93], [3.1, 5.74, 40.93], [1.9, -0.16, 38.77], [6.67, 0.68, 38.77], [7.86, 1.54, 36.61], [3.09, 5.74, 36.63], [1.88, -0.16, 34.5], [6.67, 0.68, 34.47], [7.87, 1.58, 32.18], [3.07, 5.8, 32.46], [9.06, 4.9, 43.09], [6.68, 5.74, 43.09], [5.48, -0.16, 40.93], [7.87, 4.06, 40.93], [9.06, 4.9, 38.77], [6.68, 5.74, 38.77], [5.48, -0.15, 36.61], [7.86, 4.06, 36.62], [9.04, 4.9, 34.46], [6.66, 5.77, 34.48], [5.45, -0.13, 32.22], [7.83, 4.11, 32.44]], "largest_force_eV_per_A": 0.062}, "notes_on_the_results": {"warnings": ["r²SCAN all but closes Sc₂Te₃'s gap, so its edges are less sure.", "The Fermi level has reached r²SCAN's own conduction band, whose carriers hold it back, so the barriers are less sure. The edges are read just behind the relaxed atoms.", "Real FeRh is ferromagnetic only above about 370 K, and an antiferromagnet below that (Barton et al., Sci. Rep. 7, 44397)."]}, "run_times": ["structure search with the learned potential PET-MAD and D3 (88 atoms): 113 s on 16 vCPUs (AMD EPYC).", "r²SCAN+rVV10 potentials and edges of a bulk crystal in our DFT code (20 atoms): 26 s on 16 vCPUs (Intel Xeon).", "HSE06 band edges of a bulk crystal in our DFT code (20 atoms): 36 s on 60 vCPUs (AMD EPYC).", "r²SCAN+rVV10 relaxation of a slab in our DFT code, 3 runs (40 to 88 atoms): 52 to 3,390 s each on 16 vCPUs (AMD EPYC).", "r²SCAN+rVV10 single point of a slab in our DFT code (88 atoms): 343 s on 60 vCPUs (Intel Xeon).", "r²SCAN+rVV10 single point of a slab in our DFT code, 2 runs (40 to 48 atoms): 63 to 250 s each on 16 vCPUs (AMD EPYC)."]}